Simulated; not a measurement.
{"formula": "HfGeS3", "space_group": "Pnma", "property": "refractive index and optical absorption", "method": {"name": "r²SCAN+rVV10 by independent particles, moved to HSE06's gap, without excitons, local fields, phonons or spin–orbit coupling", "program": "dft", "known_error": "In our tests on 54 crystals with direct gaps over 1.2 eV, it missed the refractive index measured below the gap by 3% on average, while Abbe numbers were about a quarter too high, and absorption near the edge was often only half the measured."}, "notes": ["Local fields would lower the index and the absorption most for light polarised perpendicular to its chains.", "The onsets share the error of HSE06's gap. In our tests on 150 semiconductors to which it gave 1 to 4 eV, HSE06 missed the measured gap by 0.3 eV on average, and was up to about 1 eV too narrow in ionic ones.", "Coordinates of k are in the reciprocal axes of the conventional cell.", "The remaining notes are on the crystal's structure and ground state.", "The gap in r²SCAN+rVV10 is typically 20 to 30% too narrow, by our tests."], "caution": "Some of these results are doubtful; see the notes after them.", "values": {"refractive_index_at_long_wavelengths": 2.78, "electronic_permittivity": 7.71, "refractive_index_at_589_nm": 3.11, "refractive_index_at_589_nm_by_polarisation": {"along a": 3.14, "along b": 3.24, "along c": 2.95}, "birefringence_at_long_wavelengths": 0.186, "birefringence_at_589_nm": 0.294, "abbe_number": null, "onset_of_direct_absorption_at_1_per_μm_eV": 1.92, "onset_above_band_gap_eV": 0.23, "onset_of_direct_absorption_at_10_per_μm_eV": 2.82, "direct_absorption_at_589_nm_per_μm": 0.71, "efficiency_of_an_ideal_solar_cell_0.5_μm_thick_by_direct_absorption_percent": 18.5}, "structure": {"cell": {"a": 9.286, "b": 3.609, "c": 13.719}, "sites": [["Hf", "4c", 0.1568, 0.25, 0.05], ["Ge", "4c", 0.0659, 0.25, 0.659], ["S", "4c", 0.0151, 0.25, 0.8905], ["S", "4c", 0.171, 0.25, 0.4938], ["S", "4c", 0.2779, 0.25, 0.2139]], "relaxed_in": "r²SCAN+rVV10", "starting_structure": "a calculated one from the Alexandria database"}, "ground_state": {"method": "r²SCAN+rVV10", "program": "dft", "energy_above_hull_meV_per_atom": 5, "magnetic_order": "none"}, "notes_on_the_results": {"notes": ["Every transition is moved up by 0.43 eV, which makes the least direct gap 1.71 eV, as in HSE06. That is also its band gap, to within 0.02 eV.", "The transition across r²SCAN+rVV10's least direct gap, at a point near k = (0.2, 0, 0), is weak: its Kane energy 2|p|²/m is 0.02 eV, as a mean over polarisations (0.00 along a, 0.00 along b and 0.07 along c). The first transition at that point whose mean Kane energy is 1 eV or more lies 1.11 eV higher.", "Some polarisation reaches 1 per μm at 1.86 eV, and at 2.74 eV all of them do, a spread of 0.88 eV. By axis, it is first reached at 1.86 eV along a, 2.74 eV along b and 2.23 eV along c. In between, the strongest absorption falls back to 1.0 per μm, at 2.08 eV.", "Up to 9 eV, the mean ε₂, smoothed by 0.1 eV, has peaks of 11 at 3.4 eV and 10 at 6.1 eV.", "Light of 589 nm lies above the direct gap, so the index there is the real part of a complex one, which we haven't tested and which can change fast with the wavelength. The mean index rises by 0.2571 from 656 to 486 nm, for an Abbe number of 8.2, which doesn't count, since the crystal absorbs at or near those wavelengths.", "Sunlight (AM1.5G) offers 22.8 mA/cm² above the band gap of 1.69 eV, of which a film 500 nm thick on a mirror, with no reflection at its front, absorbs 14.6. With only the radiative loss of a perfect absorber with that gap, a film's efficiency would be 18.5%."]}, "run_times": {"this_property": ["HSE06 single point with band energies (20 atoms, 32 k-points, bands at 4 k-points): 40 s on 32 vCPUs (AMD EPYC).", "r²SCAN+rVV10 single point with independent-particle optics (20 atoms, 32 k-points, 222 bands, k·p interpolation between the k-points): 2.0 min on 4 vCPUs (AMD EPYC).", "r²SCAN+rVV10 single point with independent-particle optics (20 atoms, 32 k-points, 1 k-point for the optics, 50 empty bands): 55 s on 4 vCPUs (AMD EPYC).", "Together these used 33 vCPU-minutes."]}}